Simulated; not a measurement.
{"formula": "Nd6N3S4Cl", "space_group": "Pnma", "property": "orbital make-up of the electronic states", "method": {"name": "r²SCAN, with Löwdin's projections of the states", "program": "our DFT code", "known_error": "In our tests on 61 crystals, our DFT code and VASP agreed within 0.05 eV on a centre and 1 point on a share nine times in ten, but another choice of orbitals often changes a share by 10 to 60% of itself, and typically moves a centre by 0.1 eV, or by 0.3 for an early metal's d and 0.7 for a metal's p."}, "notes": ["Our DFT code projects the states on free atoms' orbitals, made orthogonal by Löwdin's method, and our own script averages over energy, so counts and shares are approximate.", "A shell's centre is the mean energy of the middle 80% of its filled states, over all its element's atoms, and its marks are the means around their 10% and 90% points. Its count includes its share of the bonds, so a formally empty shell has one too.", "What a shell has below the lowest energy that is counted, as in the 2s bands of N, O and F, is left out, so its count can be short.", "Energies are from the valence-band top, and states are counted down to −12 eV. A shell may have gaps between its marks, so its centre is a mean and needn't be a level. Weight in a distant band can pull a mark far out, and the centre too.", "The shares of the highest filled and the lowest empty state are means over any states that are degenerate with them. Those within 0.3 eV can differ, since a flatter band nearby can outweigh that state.", "The rest of the states lies in shells that aren't named, such as most elements' outer s, or in no orbital, as between the atoms. Most metals' empty p shells aren't projected on, so their neighbours' counts and shares take in part of that weight.", "The d shell of Nd is wide enough to take in part of the neighbours' states, so its weight in the filled states can be too high.", "The remaining notes are on the crystal's structure and ground state.", "Nd is calculated as trivalent, with its 4f electrons held in the core, so their moment and levels are left out. Its PAW file is pslibrary's, regenerated with an added f projector that was set by agreement with VASP.", "The gap in r²SCAN is typically 20 to 30% too narrow, by our tests."], "structure": {"cell": {"a": 11.751, "b": 4.02, "c": 26.696}, "sites": [["Nd", "4c", 0.0548, 0.25, 0.1912], ["Nd", "4c", 0.0567, 0.25, 0.9259], ["Nd", "4c", 0.0885, 0.25, 0.4597], ["Nd", "4c", 0.1166, 0.25, 0.7054], ["Nd", "4c", 0.2658, 0.25, 0.0655], ["Nd", "4c", 0.2653, 0.25, 0.3311], ["N", "4c", 0.3876, 0.25, 0.2602], ["N", "4c", 0.402, 0.25, 0.0097], ["N", "4c", 0.4395, 0.25, 0.3759], ["S", "4c", 0.2851, 0.25, 0.8968], ["S", "4c", 0.3175, 0.25, 0.6413], ["S", "4c", 0.3545, 0.25, 0.5071], ["S", "4c", 0.4565, 0.25, 0.1348], ["Cl", "4c", 0.368, 0.25, 0.7678]], "relaxed_in": "r²SCAN", "starting_structure": "a calculated one from the Materials Project"}, "values": {"filled_shells": {"Nd 5d": {"electrons_per_atom": 1.7, "centre_eV": -2.46, "lower_mark_eV": -9.3, "upper_mark_eV": -0.7}, "N 2p": {"electrons_per_atom": 4.0, "centre_eV": -1.12, "lower_mark_eV": -2.2, "upper_mark_eV": -0.3}, "S 3p": {"electrons_per_atom": 4.7, "centre_eV": -2.04, "lower_mark_eV": -3.2, "upper_mark_eV": -0.6}, "Cl 3p": {"electrons_per_atom": 5.4, "centre_eV": -5.1, "lower_mark_eV": -5.4, "upper_mark_eV": -3.9}}, "shares_within_0.3_eV_of_the_valence_band_top_percent": {"N 2p": 53, "S 3p": 28, "Nd 5d": 14, "the rest": 4}, "shares_within_0.3_eV_of_the_conduction_band_bottom_percent": {"Nd 5d": 72, "S 3p": 11, "N 2p": 5, "Cl 3p": 1, "the rest": 11}, "shares_of_the_highest_filled_state_percent": {"N 2p": 62, "S 3p": 19, "Nd 5d": 14, "the rest": 5}, "shares_of_the_lowest_empty_state_percent": {"Nd 5d": 71, "S 3p": 13, "N 2p": 5, "Cl 3p": 1, "the rest": 9}}, "ground_state": {"method": "r²SCAN", "program": "our DFT code", "energy_above_hull_meV_per_atom": 59, "magnetic_order_without_4f_moments": "none"}, "run_times": {"this_property": ["Our DFT code, r²SCAN single point with density of states (56 atoms, 54 k-points, 210-point k-mesh for the density of states): 7.2 min on 16 vCPUs (Intel Xeon)."]}}